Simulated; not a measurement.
{"formula": "KSrCoH6", "space_group": "F-43m", "property": "point defect", "of": {"defect": "Y on Sr's site"}, "method": {"name": "DD-RSH-CAM supercell at one k-point, with the atoms held where r²SCAN left them after a search in PBEsol, and corrected for its size", "program": "VASP 6.6.1, with our DFT code for the band gap and the permittivities, and pydefect 0.10.1 for the correction", "known_error": "Seventeen donors' levels were 0.19 eV from measured ones on average, but the six deeper than 0.1 eV were 0.4 off and the worst 1.7."}, "notes": ["VASP then ran DD-RSH-CAM on three of the defect's structures and on the perfect cell, with the atoms held. Those are the states that were stable in r²SCAN or might become so, and the hybrid hasn't tested any other charge. The valence-band top is the perfect cell's highest level, moved by r²SCAN's step from its k-point to the true top, and the gap of 6.9 eV is DD-RSH-CAM's by our DFT code. DD-RSH-CAM's share of exact exchange falls from 100% at short range to 30% at long range, which is the inverse of the crystal's electronic permittivity, and is half way between at 0.4 Å. Where a band edge is made of d levels whose shell isn't full, DD-RSH-CAM's gap can be far too wide: by 1 to 3 eV in the monoxides from MnO to NiO (Liu et al., 2020, J. Phys.: Condens. Matter 32, 015502). In our tests it is 0.7 eV too wide in TiO₂, whose shell is empty, and in LiCoO₂, whose cobalt has no moment, it is 6.5 eV where HSE06 gives 4.2.", "Only the nearest neighbours are listed, so longer bonds may be left out.", "The remaining notes are on the crystal's structure and ground state.", "The gap in r²SCAN is typically 20 to 30% too narrow, by our tests."], "caution": "Some of these results are doubtful; see the notes after them.", "structure": {"cell": {"a": 7.536}, "sites": [["K", "4a", 0, 0, 0], ["Sr", "4b", 0.5, 0.5, 0.5], ["Co", "4c", 0.25, 0.25, 0.25], ["H", "24g", 0.0448, 0.25, 0.25]], "relaxed_in": "r²SCAN", "starting_structure": "a calculated one, made by putting other elements into a structure from the Materials Project or the Crystallography Open Database and relaxing it with the learned potential PET-OMat"}, "values": {"host_band_gap_eV": 6.92, "stable_charges": [1, 0], "further_charges_may_be_stable": true, "transition_levels": [{"charges": "+1/0", "above_valence_band_eV": 5.04, "below_conduction_band_eV": 1.88}]}, "ground_state": {"method": "r²SCAN", "program": "our DFT code", "energy_above_hull_meV_per_atom": 0, "magnetic_order": "none"}, "notes_on_the_results": {"notes": ["Charges from +1 to −3 were calculated, in a supercell of 72 atoms whose images lie 10.7 Å apart. There, at one mean-value k-point, away from Γ, VASP relaxed 19 defect structures with PBEsol, and then, with r²SCAN, the best at each charge that the defect held. A relaxation stops, often at its first step in the second functional, once it is predicted to gain under 4 meV more in the first or 8 meV in the second, and that gain is counted. One that runs out of steps may have up to 50 meV left. The size correction (after Kumagai and Oba) uses a static permittivity of 7.7.", "As the Fermi level rises through the gap, the defect's charge goes from +1 to 0. (+1/0) lies 5.04 eV above the valence-band top and 1.88 eV below the conduction-band bottom. No negative state was found to be stable in the gap (but no starting structure put a second electron into the first one's distortion).", "Counting from the valence-band top, the study from r²SCAN's energies, in HSE06's gap of 4.4 eV, has (+1/0) at 3.69 eV. That puts (+1/0) 0.69 eV below HSE06's conduction-band bottom. That study's energy at a charge of 0 isn't plain r²SCAN's, whose self-interaction tends to spread a carrier. The trapped electron's energy is taken from its orbital, as calculated in the same structure without that carrier. Not all of that study's levels are settled.", "At a charge of +1, it has 12 H at 2.49 to 2.51 Å and 4 Co at 3.07 Å, where Sr had 12 H at 2.69 Å and 4 Co at 3.26 Å. At a charge of 0, with one unpaired electron and 64% of the atoms' spin on one Co, it has 12 H at 2.36 to 2.60 Å and 4 Co at 3.02 to 3.16 Å, where Sr had 12 H at 2.69 Å and 4 Co at 3.26 Å.", "At a charge of 0, DD-RSH-CAM leaves a force of 1.2 eV/Å, net of any in the perfect cell, on an atom, so that state might gain up to some tenths of an eV by relaxing. With self-interaction taken out, the study in r²SCAN traps an electron 0.69 eV from the conduction-band bottom, at a charge of 0. Methods can differ by half an eV or more on such a carrier, even on one structure.", "At a charge of −1 the extra electrons spread widely from each of the search's usual starting structures that settled in PBEsol, whose conduction band lies too low. So four distorted starting structures were relaxed again at a k-point where that band lies 0.22 eV higher. None gave a settled structure with those electrons localised in the gap. A DX centre isn't ruled out."]}, "run_times": {"this_property": ["Our DFT code, r²SCAN DFPT permittivity and Born charges with their ground state (9 atoms, 5×5×5 k-mesh, further k-points of its own for the field's response): 19 s on 4 vCPUs (Intel Xeon).", "Our DFT code, RPA@r²SCAN dielectric matrix at one q-point with its ground state (9 atoms, 4 k-points, 960 empty bands, 150 eV screening cutoff): 4 s on 16 vCPUs (AMD EPYC).", "Our DFT code, DD-RSH-CAM single point (9 atoms, 5×5×5 k-mesh): 18 s on 16 vCPUs (Intel Xeon).", "Our DFT code, DD-RSH-CAM's screened stand-in single point with band energies (9 atoms, 5×5×5 k-mesh, bands at 2 k-points): 28 s on 16 vCPUs (Intel Xeon).", "Our DFT code, r²SCAN single point (9 atoms, 5×5×5 k-mesh): 6 s on 4 vCPUs (Intel Xeon).", "Our DFT code, HSE06 single point with band energies (9 atoms, 5×5×5 k-mesh, bands at 2 k-points): 15 s on 16 vCPUs (Intel Xeon).", "Our DFT code, r²SCAN single point with band energies (9 atoms, 6×6×6 k-mesh, bands at 4 k-points): 9 s on 4 vCPUs (Intel Xeon).", "Our DFT code, r²SCAN DFPT Γ-point phonons, permittivity and Born charges with their ground state (9 atoms, 5×5×5 k-mesh, further k-points of its own for the field's response): 47 s on 4 vCPUs (Intel Xeon).", "pydefect, finite-size charge corrections, 23 runs: 1 to 3 s each on 4 vCPUs (AMD EPYC), summing to 49 s.", "Its runs, timed or not, include those on the perfect crystal, and the semilocal search for the defect's structures."]}}